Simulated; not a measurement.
{"formula": "MnCo", "space_group": "Imma", "property": "plasma frequency and Fermi velocity", "method": {"name": "r²SCAN", "program": "The DFT code and BoltzTraP2 26.3.1", "known_error": "In our tests on 28 metals, its plasma frequencies missed the measured ones by 13% in the median and were mostly too high, most of all in the magnets Fe and FeSn, at 1.7 and 2.6 times the measured."}, "notes": ["BoltzTraP2 interpolated the bands from 639 irreducible k-points. The sums over the Fermi surface are at 300 K, without spin–orbit coupling. The plasma frequency is Drude's, unscreened. All electrons are taken to have one mean free path λ, which isn't calculated. Correlations that make electrons heavier are left out.", "These are the figures of the magnetic order that is given, and can change much with that order.", "The remaining notes are on the crystal's structure and ground state.", "r²SCAN puts the magnetic metals Cr, Fe and Co too low in energy beside many of their compounds, so one that has been made can seem unstable, most of all where that element is among its competing phases.", "r²SCAN can give a metal moments that are too large, or that the real one lacks, and can choose the wrong order.", "r²SCAN's large moments on Mn made several metals' volumes over 5% too large in our tests."], "caution": "The crystal's structure or ground state is in some doubt; see the notes after the results.", "structure": {"cell": {"a": 2.883, "b": 4.098, "c": 8.394}, "sites": [["Mn", "4e", 0, 0.25, 0.1117], ["Co", "4e", 0, 0.25, 0.6374]], "relaxed_in": "r²SCAN", "starting_structure": "a calculated one from the Alexandria database"}, "values": {"plasma_frequency_eV": 5.19, "rms_fermi_velocity_1e5_m_per_s": 5.25, "resistivity_times_mean_free_path_1e-16_ohm_m2": 11.6, "lowest_plasma_frequency_eV": 4.99, "highest_plasma_frequency_eV": 5.46, "resistivity_times_mean_free_path_along_best_axis_1e-16_ohm_m2": 8.52, "resistivity_times_mean_free_path_along_worst_axis_1e-16_ohm_m2": 14.2, "spin_polarisation_of_current_percent": 66}, "ground_state": {"method": "r²SCAN", "program": "dft", "energy_above_hull_meV_per_atom": 90, "magnetic_order": "ferromagnetic"}, "notes_on_the_results": {"notes": ["The plasma frequency is 5.46 eV along a, 5.12 along c and 4.99 along b, with a root mean square of 5.19.", "The resistivity times λ is 8.52 × 10⁻¹⁶ Ω m² along a, 13.9 along b and 14.2 along c, with a harmonic mean of 11.6.", "The mean plasma frequency is 4.73 eV for the majority spin and 2.13 eV for the minority spin, which add in squares. In these sums the two spins have 0.15 and 0.31 states per eV and atom, with root-mean-square velocities of 8.39 and 2.63 × 10⁵ m/s. With one relaxation time, the current's spin polarisation is 66%, in favour of the majority spin.", "The remaining notes are on the crystal's structure and ground state.", "The crystal's relaxation began in space group C2/m with 4 atoms in the primitive cell, and ended within 0.03 Å of the higher symmetry of space group Imma.", "Another structure of this formula, one from the Materials Project in space group Pm-3m, lies 20 meV per atom below the crystal."]}, "run_times": {"this_property": ["r²SCAN single point with band energies, 3 runs (4 atoms, 4,096 k-points, spin-polarised): from 17 s (bands at 249 k-points) to 28 s (bands at 639 k-points) on 16 vCPUs (Intel Xeon), summing to 63 s.", "BoltzTraP2, band interpolation and Boltzmann transport, 2 runs (4 atoms, 10 bands): 17 s (249 irreducible k-points) and 17 s (639 irreducible k-points) on 4 vCPUs (Intel Xeon).", "Together these used 19 vCPU-minutes."]}}